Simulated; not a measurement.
{"series": "Co in place of Ni at the grain boundaries of NiAl (CsCl type)", "what_changes": "the boundary", "about": "These values are gathered from the members' own records, and the series may have further members that aren't given here. A pair of members is compared in the methods that have both. The methods disagree on it if two put it in opposite orders, each by more than any stated margin, and it's otherwise too close to tell if one is within that margin. Signs are counted likewise. A percentage is null where the mean size is within the margin. Agreement between methods doesn't show that they're right.", "quantities": [{"quantity": "segregation energy, in eV: the guest's lowest form at the boundary less its lowest in the bulk, so negative where it's bound", "methods_and_checks": ["r²SCAN relaxations, from a learned potential's search, with the other methods as single points on those structures, scaled to their own lattices. They're at 0 K, with one guest in a small periodic cell. A guest is kept to its named sort of site, in the bulk too, though it may prefer another. In our tests on 6 cases in conducting compounds, twice the area moved the lowest segregation energy by 0.03 eV on average (3% of the mean size, and at most 0.05 eV), and the change in the work of separation by 0.02 eV on average (2% of the mean size, and at most 0.03 eV). Harder searches on other potentials found a form over 0.05 eV lower, in the bulk or at the boundary, in 1 of 20 random cases, and on the faces in 1 of 20. The wider cells were of NiAl, RuAl and TiN, the searches were in those, ZrN and TaN, and neither had a silicide or an antisite. Too few measurements could be compared to pass or fail our segregation energies in conducting compounds. Against the only one, a loosely measured free energy in NiAl, r²SCAN bound the guest too strongly, by 438% of the measured size."], "members": [{"member": "Σ3 (112)[1-10] symmetric tilt boundary", "r²SCAN": -0.04, "PBEsol": -0.02, "RPBE": -0.02}, {"member": "Σ3 (111)[1-10] symmetric tilt boundary", "r²SCAN": -0.06, "PBEsol": -0.04, "RPBE": -0.04}, {"member": "Σ7 (321)[-111] symmetric tilt boundary", "r²SCAN": -0.05, "PBEsol": -0.08, "RPBE": -0.07}, {"member": "Σ5 (210)[001] symmetric tilt boundary", "r²SCAN": 0.02, "PBEsol": 0.03, "RPBE": 0.02}, {"member": "Σ9 (221)[1-10] symmetric tilt boundary", "r²SCAN": 0.18, "PBEsol": 0.07, "RPBE": 0.06}, {"member": "Σ5 (310)[001] symmetric tilt boundary", "r²SCAN": -0.02, "PBEsol": 0.02, "RPBE": 0.02}], "agreement": {"margin": 0.05, "PBEsol against r²SCAN": {"on_each_member's_sign": {"agree": 1, "disagree": 0, "too_close_to_tell": 5}, "on_each_pair's_order": {"agree": 5, "disagree": 0, "too_close_to_tell": 10}, "mean_difference": -0.00833, "mean_absolute_difference_as_percent_of_the_mean_size": 62.2, "mean_absolute_difference_in_changes_between_members_as_percent_of_their_mean_size": 63.6}, "RPBE against r²SCAN": {"on_each_member's_sign": {"agree": 1, "disagree": 0, "too_close_to_tell": 5}, "on_each_pair's_order": {"agree": 5, "disagree": 0, "too_close_to_tell": 10}, "mean_difference": -0.01, "mean_absolute_difference_as_percent_of_the_mean_size": 59.5, "mean_absolute_difference_in_changes_between_members_as_percent_of_their_mean_size": 65.7}}}, {"quantity": "change in the ideal work of separation, in eV for each guest, when the boundary is parted into two free faces, with the guest in its lowest form on or just under either face", "methods_and_checks": ["r²SCAN relaxations, from a learned potential's search, with the other methods as single points on those structures, scaled to their own lattices. They're at 0 K, with one guest in a small periodic cell. A guest is kept to its named sort of site, in the bulk too, though it may prefer another. In our tests on 6 cases in conducting compounds, twice the area moved the lowest segregation energy by 0.03 eV on average (3% of the mean size, and at most 0.05 eV), and the change in the work of separation by 0.02 eV on average (2% of the mean size, and at most 0.03 eV). Harder searches on other potentials found a form over 0.05 eV lower, in the bulk or at the boundary, in 1 of 20 random cases, and on the faces in 1 of 20. The wider cells were of NiAl, RuAl and TiN, the searches were in those, ZrN and TaN, and neither had a silicide or an antisite. Too few measurements could be compared to pass or fail our changes to cohesion in conducting compounds. r²SCAN had the right sign for 0 of 2 guests that mechanical tests find to strengthen NiAl's boundaries, or for 2 of 2 with the guest left where the cut finds it. No other compound was checked."], "members": [{"member": "Σ3 (112)[1-10] symmetric tilt boundary", "r²SCAN": -0.05, "PBEsol": 0.0, "RPBE": 0.0}, {"member": "Σ3 (111)[1-10] symmetric tilt boundary", "note": "So its faces are metastable, and the value of a guest that disturbs them is unsure by up to about 0.7 eV.", "r²SCAN": -0.06, "PBEsol": -0.03, "RPBE": -0.03}, {"member": "Σ7 (321)[-111] symmetric tilt boundary", "r²SCAN": 0.01, "PBEsol": 0.09, "RPBE": 0.09}, {"member": "Σ5 (210)[001] symmetric tilt boundary", "note": "In r²SCAN, on the faces, the cell without the guest is magnetic, which may be an artefact.", "r²SCAN": -0.06, "PBEsol": 0.05, "RPBE": 0.05}, {"member": "Σ9 (221)[1-10] symmetric tilt boundary", "r²SCAN": -0.27, "PBEsol": -0.08, "RPBE": -0.07}, {"member": "Σ5 (310)[001] symmetric tilt boundary", "note": "In r²SCAN, on the faces, the cell without the guest is magnetic, which may be an artefact.", "r²SCAN": -0.04, "PBEsol": 0.07, "RPBE": 0.05}], "agreement": {"margin": 0.05, "PBEsol against r²SCAN": {"on_each_member's_sign": {"agree": 1, "disagree": 0, "too_close_to_tell": 5}, "on_each_pair's_order": {"agree": 6, "disagree": 0, "too_close_to_tell": 9}, "mean_difference": 0.095, "mean_absolute_difference_as_percent_of_the_mean_size": 116.3, "mean_absolute_difference_in_changes_between_members_as_percent_of_their_mean_size": 68.7}, "RPBE against r²SCAN": {"on_each_member's_sign": {"agree": 1, "disagree": 0, "too_close_to_tell": 5}, "on_each_pair's_order": {"agree": 6, "disagree": 0, "too_close_to_tell": 9}, "mean_difference": 0.0933, "mean_absolute_difference_as_percent_of_the_mean_size": 114.3, "mean_absolute_difference_in_changes_between_members_as_percent_of_their_mean_size": 70.7}}}]}